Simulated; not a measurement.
{"formula": "AgSbBr4", "space_group": "C2/c", "property": "Mössbauer parameters", "of": {"nucleus": "121Sb"}, "method": {"name": "r²SCAN+rVV10", "program": "dft", "known_error": "In our tests its isomer shifts missed 16 measured ones by 0.5 mm/s on average, and its quadrupole couplings missed 83 measured ones of various elements, three of them Sb's, by 10% in the median."}, "notes": ["The parameters are for atoms at rest. Velocities are for the γ ray of 37.13 keV. The coupling is eQVzz, for the ground level's tabulated quadrupole moment Q of −543 mb (Stone, IAEA, INDC(NDS)-0833, 2021).", "The isomer shift is against InSb, from the density at the nucleus by a straight line that is fitted to the measured shifts of 16 sites. In our tests that line put InSb itself at +0.47 mm/s, and not at zero. How well it ranks similar crystals hasn't been tested.", "Spin–orbit coupling is left out, which can move the gradients at and beside Sb. In our tests it moved some heavy elements' by next to nothing, and Bi's in Bi₂Se₃ by over half.", "Where the asymmetry is near 1, the signs and Vzz's axis say little.", "The remaining notes are on the crystal's structure and ground state.", "r²SCAN+rVV10 puts Cu's and Ag's filled d levels too high, so such a compound's gap is typically 1 to 2 eV too narrow, and can close.", "With spin–orbit coupling a gap in r²SCAN+rVV10 is usually too narrow, so it needn't be nearer the real one than the gap without."], "structure": {"cell": {"a": 8.068, "b": 15.733, "c": 6.992, "beta": 125.28}, "sites": [["Ag", "4e", 0, 0.1716, 0.25], ["Sb", "4e", 0, 0.6687, 0.25], ["Br", "8f", 0.231, 0.3143, 0.2455], ["Br", "8f", 0.2473, 0.4432, 0.7701]], "relaxed_in": "r²SCAN+rVV10", "starting_structure": "a calculated one from the Alexandria database"}, "values": {"sites": {"Sb": {"isomer_shift_mm_per_s": -8.49, "quadrupole_coupling_mm_per_s": 3.58, "Vzz_1e21_V_per_m2": -8.16, "asymmetry": 0.82, "Vzz_axis": "along b"}}}, "ground_state": {"method": "r²SCAN+rVV10", "program": "dft", "energy_above_hull_meV_per_atom": 15, "magnetic_order": "none"}, "notes_on_the_results": {"notes": ["By Löwdin's projections, Sb's valence shell holds 1.94 s and 2.18 p electrons, of which the p orbital along the axis of Vzz holds 0.76 electrons, and the two across it 0.71 each on average. These counts move charge from anions to cations, so they compare only between sites with like neighbours, and to about 0.03 electron. In our tests an imbalance of under 0.2 electron followed the gradient poorly. In a few test crystals an s electron was worth about −19 mm/s of shift, and a p electron +1."]}, "run_times": {"this_property": ["r²SCAN+rVV10 single point with electric field gradients (12 atoms, 120 k-points): 16 s on 16 vCPUs (Intel Xeon).", "r²SCAN+rVV10 single point (12 atoms, 120 k-points): 10 s on 16 vCPUs (Intel Xeon).", "Together these used 6.9 vCPU-minutes."]}}